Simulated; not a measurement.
{"formula": "Zr2Se3", "space_group": "Cc", "property": "relaxed structure and formation energy", "method": {"name": "r²SCAN", "program": "dft", "known_error": "On compounds other than oxides and halides in our tests, it missed measured formation enthalpies by 0.06 eV per atom and volumes by 1.6% on average. Its competing phases and elements may have used any of our builds. Put on one zero, their energies agreed within 0.13 meV per atom in nine of ten, but about one magnetic run in fifty ended in another state."}, "notes": ["A learned potential took the relaxation's first steps, and DFT finished it. No distortion of lower symmetry was looked for, except any that an order of spins or orbitals brings, so the crystal may be unstable against one.", "The hull is built from a list of measured and predicted phases of these elements, in the same method. Most of those were relaxed by a learned potential and then loosely by DFT, which in a few left the potential's cell as it was.", "In our tests the cohesive energies of 22 transition metals missed by 0.4 eV per atom on average, and a compound carries its elements' errors in proportion.", "The states at the Fermi level are averaged over about 0.1 eV.", "A label such as Zr1 counts that element's sites, in the structure's order.", "The formation energy is relative to ω-Zr (lower in r²SCAN than its usual form) and trigonal Se."], "structure": {"cell": {"a": 11.299, "b": 6.522, "c": 13.244, "beta": 106.48}, "sites": [["Zr", "4a", 0, 0.0836, 0], ["Zr", "4a", 0.0909, 0.0844, 0.267], ["Zr", "4a", 0.1693, 0.4162, 0.5003], ["Zr", "4a", 0.3418, 0.0864, 0.0016], ["Se", "4a", 0.0483, 0.417, 0.1319], ["Se", "4a", 0.129, 0.2604, 0.8732], ["Se", "4a", 0.2126, 0.0825, 0.6276], ["Se", "4a", 0.2993, 0.2529, 0.3721], ["Se", "4a", 0.3795, 0.4162, 0.1322], ["Se", "4a", 0.4536, 0.2431, 0.8706]], "relaxed_in": "r²SCAN", "before_relaxation": {"source": "a guess, made by putting other elements into another crystal's structure, and relaxing or resizing it with learned potentials", "space_group": "Cc", "cell": {"a": 11.298, "b": 6.517, "c": 13.242, "beta": 106.49}, "sites": [["Zr", "4a", 0, 0.0785, 0], ["Zr", "4a", 0.0838, 0.0836, 0.2698], ["Zr", "4a", 0.1626, 0.4142, 0.5029], ["Zr", "4a", 0.3285, 0.0826, 0.0031], ["Se", "4a", 0.0396, 0.4141, 0.1315], ["Se", "4a", 0.1221, 0.2635, 0.8734], ["Se", "4a", 0.2074, 0.0843, 0.6337], ["Se", "4a", 0.2922, 0.2554, 0.3751], ["Se", "4a", 0.3739, 0.4172, 0.1316], ["Se", "4a", 0.4471, 0.2391, 0.8736]]}}, "values": {"formation_energy_eV_per_atom": -1.59, "energy_above_hull_meV_per_atom": 0, "cohesive_energy_eV_per_atom": 5.38, "band_gap_eV": 0.0, "states_at_fermi_level_per_eV_per_atom": 0.5, "unenhanced_sommerfeld_coefficient_mJ_per_K2_per_mol_of_atoms": 1.18, "density_g_per_cm3": 5.95, "volume_Å3_per_atom": 23.4, "magnetic_order": "none", "dimensions_of_bonding": 3, "is_polar": true, "nearest_neighbours_Å": {"Zr–Se": 2.6}, "neighbours": {"Zr1": "6 Se at 2.64 to 2.77 Å and 1 Zr at 3.39 Å [ZrSe₆ octahedron, angles 87 to 95°]", "Zr2": "6 Se at 2.60 to 2.81 Å and 1 Zr at 3.39 Å [ZrSe₆ octahedron, angles 85 to 97°]", "Zr3 and Zr4": "6 Se at 2.63 to 2.77 Å [ZrSe₆ octahedron, angles 86 to 95°]", "Se1, Se3 and Se5": "4 Zr at 2.71 to 2.81 Å", "Se2, Se4 and Se6": "4 Zr at 2.60 to 2.77 Å"}, "lowest_mixture_of_other_formulas": [{"formula": "ZrSe2", "space_group": "P-3m1", "share_of_atoms": 0.6, "formation_energy_eV_per_atom": -1.577, "structure_is_from": "the Materials Project"}, {"formula": "ZrSe", "space_group": "P-6m2", "share_of_atoms": 0.4, "formation_energy_eV_per_atom": -1.554, "structure_is_from": "the Materials Project"}], "energy_above_that_mixture_meV_per_atom": -23}, "notes_on_the_results": {"notes": ["Through its 6 Se, Zr1 shares a face with 1 Zr, edges with 7 Zr, and a corner with 1 Zr (Zr–Se–Zr 173°). Through its 6 Se, Zr2 shares a face with 1 Zr, edges with 3 Zr, and corners with 9 Zr (Zr–Se–Zr 132 to 173°). Through their 6 Se, Zr3 and Zr4 each share edges with 7 Zr, and corners with 4 Zr (Zr–Se–Zr 132 to 173°).", "Another structure of this formula, one from the Materials Project in space group C2/m, lies 12 meV per atom above the crystal.", "The relaxed crystal is itself among the listed phases, one built by analogy with a form of Hf₂Se₃.", "No lower state came from starting with parallel or opposed spins."]}, "run_times": {"relaxation_and_ground_state": ["The learned potential PET-MAD, first guess at the structure, which DFT may not use (20 atoms): 14 s on 4 vCPUs (AMD EPYC).", "r²SCAN single point (20 atoms, 24 k-points, spin-polarised): 73 s on 4 vCPUs (AMD EPYC).", "r²SCAN single point, 13 runs (20 atoms): from 14 s (72 k-points, light settings) to 52 s (72 k-points, spin-polarised, light settings) on 16 vCPUs (AMD EPYC), summing to 7.5 min.", "r²SCAN relaxation (20 atoms, 100 k-points, 8 steps): 61 s on 16 vCPUs (AMD EPYC).", "r²SCAN single point with band energies (20 atoms, 100 k-points, bands at 161 k-points): 81 s on 16 vCPUs (AMD EPYC).", "Together these used 2.7 vCPU-hours."]}}